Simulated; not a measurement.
{"formula": "Ca3Ag8", "space_group": "C2/m", "property": "optical response and colour of a metal", "method": {"name": "r²SCAN", "program": "dft", "known_error": "In our tests on 21 metals, its reflectance near 633 nm missed the measured one by 4 percentage points in the median, but by 19 to 28 in copper, TiN and AuAl₂, and in an earlier test by 38 in VN."}, "notes": ["The spectrum is that of independent particles, without local fields or spin–orbit coupling. The free electrons' damping isn't calculated, but taken as 0.1 eV. The transitions between bands are smeared by 0.1 eV, and their lifetimes, which would smooth peaks and dips, are left out.", "A reflectance is a flat surface's at normal incidence, and the colour is that of its mirror reflection in daylight. They and ε are means over polarisations. The film is free-standing and has that mean ε, and the sunlight is AM1.5G. The sphere is far smaller than the wavelength, and a value for a range is a mean over photon energy.", "r²SCAN puts the filled d bands of Ag too high, so any transitions from them begin too low, in a true metal by some tenths of an eV.", "The lowest plasmon is taken as the first energy at which ε₁ rises through zero with an ε₂ under 2, or under 5 if that zero is sharp. The strongest peak of energy loss can lie far higher."], "caution": "The crystal's structure or ground state is in some doubt; see the notes after the results.", "values": {"unscreened_plasma_energy_of_free_electrons_eV": 5.12, "least_unscreened_plasma_energy_over_polarisations_eV": 4.04, "polarisation_of_plasmon_and_onset": "in the direction in which the crystal conducts best", "lowest_plasmon_eV": 3.7, "interband_onset_eV": null, "width_of_clear_window_above_plasmon_eV": 0.0, "reflectance_percent": {"450 nm": 72, "550 nm": 75, "633 nm": 73, "650 nm": 73}, "permittivity_at_633_nm": {"ε1": -12, "ε2": 8.8}, "interband_ε2": {"0.5 eV": 84, "0.75 eV": 55, "1 eV": 30, "1.25 eV": 16, "1.5 eV": 11, "2 eV": 8.3, "3 eV": 2.6, "5 eV": 4.4}, "plasmonic_quality_−ε1/ε2_at_633_nm": 1.3, "colour_CIELAB": {"L*": 89, "a*": -2, "b*": 2, "C*": 3}, "sunlight_absorbed_by_an_opaque_piece_percent": 24, "daylight_through_a_10_nm_film_percent": 42, "width_of_hyperbolic_range_eV": 0.0, "absorption_of_a_small_sphere_in_water_um2_per_um3": {"400 to 700 nm": 41, "700 to 1350 nm": 4.3}, "mean_interband_ε2_from_800_to_2500_nm": 35}, "structure": {"cell": {"a": 8.186, "b": 4.699, "c": 12.958, "beta": 102.32}, "sites": [["Ca", "2a", 0, 0, 0], ["Ca", "4i", 0.4504, 0, 0.3559], ["Ag", "4i", 0.0778, 0, 0.2369], ["Ag", "4i", 0.1594, 0, 0.4794], ["Ag", "4i", 0.2797, 0, 0.8361], ["Ag", "4i", 0.3725, 0, 0.1187]], "relaxed_in": "r²SCAN", "starting_structure": "a calculated one from the Alexandria database"}, "ground_state": {"method": "r²SCAN", "program": "dft", "energy_above_hull_meV_per_atom": 52, "magnetic_order": "none"}, "notes_on_the_results": {"notes": ["The free electrons' plasma energy is 5.12 eV (5.6 along a, 5.6 along b and 4.0 perpendicular to the ab plane). The plasmon is given for light polarised in the direction in which the crystal conducts best. With the transitions between bands, the lowest plasmon lies at 3.70 eV, where that polarisation's ε₁ rises through zero and ε₂, with the free electrons' part, is 1.9.", "Up to 8 eV, the mean ε₂ of the transitions between bands has a local peak of 4.4 at 5.1 eV. For light polarised in the direction in which the crystal conducts best, the ε₂ of the transitions between bands is already over 1 at 0.3 eV, the lowest energy that is looked at, so no onset is given. It is over 1 at the plasmon, so no clear window, in which it would stay under 1, opens there.", "At 633 nm, by axis, ε is −15 + 6.8i along b, −15 + 6.8i along a and −3.7 + 13i perpendicular to the ab plane. Depending on the polarisation, the reflectance runs from 53 to 83%, a contrast of 30 points.", "Between 0.5 and 5 eV, a small sphere of it in water absorbs with its most prominent peak at 3.16 eV, where its cross-section for each volume is 164 μm² per μm³ and ε is −3.3 + 1.6i. The sphere's plasmon needs ε₁ near −3.5 and a small ε₂.", "From 5.03 eV to 5.68 eV, ε₁ is negative for one polarisation and positive for another, and that is the widest of several such stretches. But to count as hyperbolic it has to be larger in size than ε₂ in both, and no such range is 0.05 eV wide. Within that stretch it comes nearest at 5.42 eV, where ε is −0.85 + 4.2i along a and 0.97 + 4.7i perpendicular to the ab plane.", "The remaining notes are on the crystal's structure and ground state.", "The crystal's structure is within 0.1 Å of space group R-3m.", "Another structure of this formula, one from the Materials Project in space group Im-3m, lies 14 meV per atom below the crystal."]}, "run_times": {"this_property": ["r²SCAN single point with independent-particle optics (11 atoms, 243 k-points, 177 bands, k·p interpolation between the k-points): 57 s on 16 vCPUs (Intel Xeon)."]}}